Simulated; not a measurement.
{"formula": "V2Rh3Pd", "space_group": "Cmmm", "property": "magnetic ground state among collinear orders", "method": {"name": "r²SCAN", "program": "dft", "known_error": "On metals of V to Ni other than oxides and halides in our tests, it told rightly whether a magnet has a net moment or is an antiferromagnet in 82 of 96, made strong magnets' net moments 14% too large on average, and gave moments to 13 of 22 that have no magnetic order. Its competing phases and elements may have used any of our builds. Put on one zero, their energies agreed within 0.13 meV per atom in nine of ten, but about one magnetic run in fifty ended in another state."}, "notes": ["The moments are spins alone, and a site's is that within a sphere whose radius is about 0.4 of its atom's shortest bond.", "A label such as Rh1 counts that element's sites, in the structure's order.", "The polarisation is averaged over about 0.1 eV.", "Moments that are too large can reverse the polarisation's sign, as they do in iron.", "In our tests r²SCAN made most magnetic metals' net moments too large, a few by over half. A weak moment can be several times too large, and even a large one may not be real."], "caution": "Some of these results are doubtful; see the notes after them.", "structure": {"cell": {"a": 3.878, "b": 11.542, "c": 3.67}, "sites": [["V", "4i", 0, 0.335, 0], ["Rh", "2c", 0.5, 0, 0.5], ["Rh", "4j", 0, 0.1698, 0.5], ["Pd", "2a", 0, 0, 0]], "relaxed_in": "r²SCAN", "starting_structure": "a calculated one from the Alexandria database"}, "values": {"magnetic_order": "ferromagnetic", "kind_of_order_is_decided_in_this_method": false, "net_moment_μB_per_formula_unit": 1.56, "magnetisation_T": 0.22, "site_moments_μB": {"V": 0.91, "Rh1": -0.16, "Rh2": -0.12, "Pd": -0.06}, "spin_polarisation_at_fermi_level_percent": 44, "list_of_orders": [{"order": "parallel spins", "energy_meV_per_magnetic_atom": 0}, {"order": "spins opposed in none of the V–V pairs at 2.76 Å, all at 3.67 Å and all at 3.81 Å", "energy_meV_per_magnetic_atom": 2.1}, {"order": "spins opposed in none of the V–V pairs at 2.76 Å, all at 3.67 Å and none at 3.81 Å", "energy_meV_per_magnetic_atom": 3.2}, {"order": "spins opposed in none of the V–V pairs at 2.76 Å, none at 3.67 Å and all at 3.81 Å", "energy_meV_per_magnetic_atom": 6.4}, {"order": "spins opposed in all of the V–V pairs at 2.76 Å, none at 3.67 Å and none at 3.81 Å (0.6 μB on V)", "energy_meV_per_magnetic_atom": 57}]}, "ground_state": {"method": "r²SCAN", "program": "dft", "energy_above_hull_meV_per_atom": 36}, "notes_on_the_results": {"notes": ["By their coarse meshes of k-points, the list's energies can be several meV off.", "The magnetic order is undecided, since the lowest states are too close to rank with confidence. One of them has opposed spins and no net moment, and the values are for another.", "This is the lowest state found from 13 collinear starts. The list's distances and energies, per V, are from rougher runs with fewer k-points, on the structure relaxed from parallel spins. With the two compared states relaxed and with the full k-points, the best other state lies 0.3 meV per V higher. The list leaves out further states, from +32 up."]}}